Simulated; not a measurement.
{"formula": "Sr3Mg2Au3In", "space_group": "Amm2", "property": "electric field gradients and quadrupole couplings", "method": {"name": "r²SCAN", "program": "dft", "known_error": "These runs use's own PAW data, which differ from the ground state's."}, "notes": ["The gradients are for atoms at rest. Vzz is the tensor's principal value of largest size. A coupling is the size of eQVzz/h, for the isotope's tabulated quadrupole moment Q (Stone, IAEA, INDC(NDS)-0833, 2021). A site's number counts its element's sites in the structure's order.", "Spin–orbit coupling is left out, which can move the gradients at and beside Au and In. In our tests it moved some heavy elements' by next to nothing, and Bi's in Bi₂Se₃ by over half."], "caution": "Some of these results are doubtful; see the notes after them.", "values": {"sites": {"Sr1": {"Vzz_1e21_V_per_m2": 2.08, "asymmetry": 0.21, "isotope": "87Sr", "quadrupole_coupling_size_MHz": 15.3, "highest_NQR_line_MHz": 2.55}, "Sr2": {"Vzz_1e21_V_per_m2": -2.97, "asymmetry": 0.54, "isotope": "87Sr", "quadrupole_coupling_size_MHz": 21.9, "highest_NQR_line_MHz": 3.56}, "Mg": {"Vzz_1e21_V_per_m2": 0.79, "asymmetry": 0.56, "isotope": "25Mg", "quadrupole_coupling_size_MHz": 3.82, "highest_NQR_line_MHz": 1.09}, "Au1": {"Vzz_1e21_V_per_m2": 5.79, "asymmetry": 0.57, "Vzz_axis": "along b", "isotope": "197Au", "quadrupole_coupling_size_MHz": 76.6, "highest_NQR_line_MHz": 40.3}, "Au2": {"Vzz_1e21_V_per_m2": 28.0, "asymmetry": 0.23, "Vzz_axis": "along a", "isotope": "197Au", "quadrupole_coupling_size_MHz": 370, "highest_NQR_line_MHz": 187}, "In": {"Vzz_1e21_V_per_m2": 3.16, "asymmetry": 0.14, "isotope": "115In", "quadrupole_coupling_size_MHz": 58.9, "highest_NQR_line_MHz": 9.81}}}, "structure": {"cell": {"a": 4.349, "b": 13.709, "c": 7.975}, "sites": [["Sr", "2a", 0, 0, 0], ["Sr", "4d", 0, 0.2019, 0.3654], ["Mg", "4e", 0.5, 0.1179, 0.6935], ["Au", "2a", 0, 0, 0.5923], ["Au", "4e", 0.5, 0.1726, 0.0681], ["In", "2b", 0.5, 0, 0.3426]], "relaxed_in": "r²SCAN", "starting_structure": "a calculated one, made by putting other elements into a structure from the Materials Project or the Crystallography Open Database and relaxing it with the learned potential PET-OMat"}, "ground_state": {"method": "r²SCAN", "program": "dft", "energy_above_hull_meV_per_atom": 21, "magnetic_order": "none"}, "notes_on_the_results": {"notes": ["At Au1, a coarser mesh of k-points changes the gradient by 10%.", "By Löwdin's projections in the DFT code, Au1's d orbitals hold 9.72 electrons, and dxy + dx²−y² − (dxz + dyz)/2 − dz² is −0.03, with z along the axis of Vzz; Au2's d orbitals hold 9.71 electrons, and dxy + dx²−y² − (dxz + dyz)/2 − dz² is +0.01, with z along the axis of Vzz. These counts move charge from anions to cations, so they compare only between sites with like neighbours, and to about 0.03 electron. A positive imbalance makes Vzz more positive, but uneven p orbitals, which aren't counted, often outweigh it.", "The gradient at Au1 and Au2 is less sure than the known error says. Those of linear gold(I) were 11 to 38% too small, and those of square-planar gold(III) up to 1.9 mm/s off, most of all where the measured one is near zero.", "At Sr1, Sr2, Mg and In, a coarser mesh of k-points may change the gradient by up to a quarter, or by 0.04 × 10²¹ V/m² where it is small."]}, "run_times": {"this_property": ["r²SCAN single point with electric field gradients (9 atoms, 1,728 k-points): 7.1 min on 4 vCPUs (Intel Xeon).", "r²SCAN single point with electric field gradients on a coarser k-mesh as a check (9 atoms, 792 k-points): 97 s on 4 vCPUs (Intel Xeon).", "r²SCAN single point (9 atoms, 384 k-points): 64 s on 4 vCPUs (AMD EPYC).", "Together these used 39 vCPU-minutes."]}}